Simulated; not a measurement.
{"formula": "Co2AlSi", "space_group": "Fm-3m", "property": "magnetic moments under pressure", "method": {"name": "r²SCAN, from cells of slightly less and more volume with the shape and atoms relaxed, at 0 K", "program": "dft", "known_error": "In our tests of r²SCAN on three strongly magnetic metals, the net moment's fall with pressure was within 12% of the measured one in two of them, but three times too small in YFe₂, and in 29 crystals whose d ln m/d ln V was 1 or more, another meta-GGA found no magnetic order in half, and typically differed by a factor of two in the rest."}, "notes": ["The remaining notes are on the crystal's structure and ground state.", "r²SCAN can give a metal moments that are too large, or that the real one lacks, and can choose the wrong order."], "values": {"log_moment_slope_with_log_volume": 1.08, "hydrostatic_bulk_modulus_GPa": 220}, "structure": {"cell": {"a": 5.57}, "sites": [["Co", "8c", 0.25, 0.25, 0.25], ["Al", "4a", 0, 0, 0], ["Si", "4b", 0.5, 0.5, 0.5]], "relaxed_in": "r²SCAN", "starting_structure": "a calculated one from the Alexandria database"}, "ground_state": {"method": "r²SCAN", "program": "dft", "energy_above_hull_meV_per_atom": 0, "magnetic_order": "ferromagnetic"}, "notes_on_the_results": {"notes": ["With 2% less and more volume (steps of 0.02 in ln V), and the shape and atoms relaxed, in the same magnetic order, the pressure changes by +4.60 and −4.21 GPa, which is a bulk modulus of 220 GPa.", "The integral of the spin density's size, which is 0.44 μB per atom, changes by −2.14% when squeezed and by +2.18% when stretched, so d ln m/d ln V is 1.08. The net moment changes by −0.018 and +0.020 μB per formula unit."]}, "run_times": {"this_property": ["r²SCAN relaxation in a fixed cell, 3 runs (4 atoms, 17×17×17 k-mesh, spin-polarised, 1 step): 6 to 7 s each on 16 vCPUs (AMD EPYC), summing to 20 s."]}}